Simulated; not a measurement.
{"material": "amorphous Fe₆₈B₂₆Ta₆", "nominal_atomic_percent": {"B": 26.0, "Fe": 68.0, "Ta": 6.0}, "how_its_cells_were_made": "The learned potential PET-OMat-S 1.0 cooled 4 melts of about 100 atoms (starting temperature 2500 to 2700 K) at 69 to 74 K/ps, with its pressure corrected to DFT's, to 45% of their starting temperature, and then to 300 K in a few ps. VASP, in r²SCAN at one k-point, with collinear spin from a ferromagnetic start, then relaxed each glass's atoms and volume at 0 K. So fast a quench leaves more disorder than a real glass has, and the composition may really crystallise or unmix.", "cell": "Number 2 of 4. One cell's values scatter about the glass's.", "atoms_in_the_cell": {"B": 26, "Fe": 68, "Ta": 6}, "structure": {"method": "A learned potential's quench, relaxed in r²SCAN by VASP.", "cubic_cell_side_angstrom": 10.145, "positions_angstrom": {"B": [[7.71, 8.66, 9.48], [5.99, 3.26, 0.59], [6.07, 2.26, 6.13], [2.36, 6.11, 6.45], [0.26, 8.32, 1.6], [4.63, 2.11, 3.07], [9.41, 3.83, 4.42], [4.11, 0.09, 5.93], [8.3, 1.94, 8.88], [8.69, 5.85, 2.33], [3.43, 0.56, 0.54], [2.57, 9.26, 3.45], [4.14, 3.29, 7.89], [5.6, 6.14, 8.01], [4.7, 6.05, 1.11], [6.58, 9.38, 3.28], [3.73, 7.93, 3.64], [9.32, 8.21, 4.59], [7.62, 3.5, 7.97], [1.39, 4.03, 9.4], [0.8, 9.42, 8.36], [2.22, 2.72, 5.49], [2.82, 5.23, 2.46], [7.1, 0.78, 2.76], [9.47, 5.69, 6.79], [9.3, 0.74, 5.84]], "Fe": [[5.8, 4.17, 7.09], [2.67, 8.68, 5.4], [8.99, 9.62, 2.76], [4.91, 9.21, 0.09], [6.52, 8.03, 7.65], [9.57, 5.94, 4.28], [2.65, 9.22, 9.51], [3.21, 3.57, 3.84], [1.7, 9.77, 1.67], [2.19, 0.39, 7.02], [2.09, 7.81, 7.69], [5.26, 4.84, 9.63], [7.78, 3.86, 9.94], [7.52, 4.8, 3.83], [4.35, 9.91, 2.56], [2.01, 2.93, 7.63], [0.63, 7.03, 5.89], [1.01, 4.59, 5.74], [2.8, 1.78, 2.1], [8.27, 4.23, 6.01], [4.06, 0.98, 8.59], [0.83, 6.02, 2.33], [2.99, 7.51, 1.78], [7.64, 7.44, 3.4], [5.54, 7.78, 2.08], [7.64, 5.58, 8.06], [0.15, 2.42, 5.84], [2.44, 6.29, 4.3], [8.23, 7.31, 6.05], [5.31, 1.36, 1.04], [3.29, 5.18, 8.21], [1.13, 7.55, 10.09], [4.27, 6.78, 6.6], [9.95, 2.66, 10.06], [0.96, 3.01, 3.69], [8.42, 9.74, 7.57], [0.85, 8.13, 3.53], [5.99, 0.33, 6.85], [3.59, 4.49, 5.92], [7.88, 9.68, 5.08], [9.1, 3.73, 2.26], [6.8, 5.3, 1.56], [1.01, 5.62, 8.05], [5.76, 0.98, 4.48], [3.12, 1.03, 4.37], [7.88, 1.89, 6.76], [6.32, 5.96, 5.71], [4.48, 3.97, 1.87], [0.18, 1.51, 1.99], [6.63, 6.91, 9.88], [1.51, 3.73, 1.49], [1.6, 1.2, 9.72], [8.6, 7.52, 1.03], [5.62, 3.52, 4.6], [10.11, 1.23, 7.87], [0.22, 9.22, 6.27], [4.11, 2.14, 6.27], [6.61, 2.86, 2.57], [4.25, 8.97, 7.56], [6.0, 2.43, 8.76], [2.61, 5.53, 0.33], [8.51, 1.93, 4.02], [6.74, 0.28, 9.13], [4.13, 7.15, 9.38], [7.07, 9.42, 1.24], [7.84, 1.68, 0.94], [9.67, 3.76, 7.97], [0.69, 0.37, 4.2]], "Ta": [[9.75, 5.33, 0.2], [9.4, 7.53, 8.36], [5.45, 8.46, 5.04], [3.47, 2.98, 9.99], [9.55, 9.93, 0.01], [4.89, 5.88, 3.57]]}}, "density": {"method": "The volume that VASP's r²SCAN gave after the learned potential's quench.", "known_error": "Against 31 measured amorphous metals it was 3% high on average, and its root-mean-square error in a change was 9%.", "g_per_cm3": 8.21}}